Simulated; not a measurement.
{"formula": "CrFe4Ga", "space_group": "Imma", "property": "orbital make-up of the electronic states", "method": {"name": "r²SCAN, with Löwdin's projections of the states", "program": "our DFT code", "known_error": "In our tests on 61 crystals, our DFT code and VASP agreed within 0.05 eV on a centre and 1 point on a share nine times in ten, but another choice of orbitals often changes a share by 10 to 60% of itself, and typically moves a centre by 0.1 eV, or by 0.3 for an early metal's d and 0.7 for a metal's p."}, "notes": ["Our DFT code projects the states on free atoms' orbitals, made orthogonal by Löwdin's method, and our own script averages over energy, so counts and shares are approximate.", "A shell's centre is the mean energy of the middle 80% of its filled states, over all its element's atoms, and its marks are the means around their 10% and 90% points. Its count includes its share of the bonds, so a formally empty shell has one too.", "Energies are from the Fermi level, and states are counted down to −12 eV, or −17 for Cr 3d, Ga 4s and Ga 4p. A shell may have gaps between its marks, so its centre is a mean and needn't be a level. Weight in a distant band can pull a mark far out, and the centre too.", "Densities of states are of both spins, and are converged to about 5%, except beside narrow peaks and in dips. Those at the Fermi level are averaged over about 0.1 eV, so beside a steep edge they take in its tail.", "The rest of the states lies in shells that aren't named, such as most elements' outer s, or in no orbital, as between the atoms. Most metals' empty p shells aren't projected on, so their neighbours' counts and shares take in part of that weight.", "The remaining notes are on the crystal's structure and ground state.", "r²SCAN puts the magnetic metals Cr, Fe and Co too low in energy beside many of their compounds, so one that has been made can seem unstable, most of all where that element is among its competing phases.", "r²SCAN can give a metal moments that are too large, or that the real one lacks, and can choose the wrong order."], "values": {"filled_shells": {"Cr 3d": {"electrons_per_atom": 5.1, "centre_eV": -2.69, "lower_mark_eV": -4.4, "upper_mark_eV": -0.6}, "Fe 3d": {"electrons_per_atom": 6.7, "centre_eV": -2.72, "lower_mark_eV": -4.6, "upper_mark_eV": -0.9}, "Ga 4s": {"electrons_per_atom": 1.2, "centre_eV": -7.53, "lower_mark_eV": -9.9, "upper_mark_eV": -2.9}, "Ga 4p": {"electrons_per_atom": 2.8, "centre_eV": -3.87, "lower_mark_eV": -7.1, "upper_mark_eV": -1.1}}, "states_at_the_fermi_level_per_eV_per_atom": 0.61, "mean_states_per_eV_per_atom_in_ranges_from_the_fermi_level": {"−1.5 to 0 eV": 0.81, "−0.3 to 0 eV": 0.75, "0 to 0.3 eV": 0.6, "0 to 1.5 eV": 0.82}, "shares_at_the_fermi_level_percent": {"Fe 3d": 60, "Cr 3d": 24, "Ga 4p": 4, "Ga 4s": 1, "the rest": 11}, "states_at_the_fermi_level_per_eV_per_atom_of_its_element": {"Cr 3d": 0.88, "Fe 3d": 0.55, "Ga 4s": 0.042, "Ga 4p": 0.15}}, "structure": {"cell": {"a": 4.178, "b": 8.493, "c": 8.322}, "sites": [["Cr", "4e", 0, 0.25, 0.1286], ["Fe", "8h", 0, 0.0793, 0.8776], ["Fe", "8h", 0, 0.0739, 0.3714], ["Ga", "4e", 0, 0.25, 0.6174]], "relaxed_in": "r²SCAN", "starting_structure": "a calculated one from the Alexandria database"}, "ground_state": {"method": "r²SCAN", "program": "our DFT code", "energy_above_hull_meV_per_atom": 131, "magnetic_order": "ferrimagnetic"}, "notes_on_the_results": {"notes": ["Within 1.5 eV of the Fermi level the density of states, per eV and atom and averaged over about 0.1 eV, is highest (1.70) at the lower end of that range. Within 1.5 eV of the Fermi level it is lowest (0.57) at −1.10 eV."]}, "run_times": {"this_property": ["Our DFT code, r²SCAN single point with density of states (12 atoms, 10×10×10 k-mesh, 18×18×18 k-mesh for the density of states, spin-polarised): 2.6 min on 16 vCPUs (AMD EPYC)."]}}